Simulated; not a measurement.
{"formula": "Ca2HfZrO6", "space_group": "P2_1/c", "property": "elastic stiffness", "method": {"name": "r²SCAN, from the stresses under strains of about 1% with the atoms relaxed, at 0 K", "program": "dft", "known_error": "In our tests of r²SCAN on semiconductors and insulators without moments, the bulk modulus was typically 6% from the measured one (167 crystals), and the shear modulus 4%, mostly too high (57)."}, "notes": ["The constants are the independent ones, in Voigt's notation, with x along a and y in the plane of a and b.", "The first three moduli are a polycrystal's, as Hill's means of Reuss's and Voigt's bounds, and they give the sound speeds and the Debye temperature. The hydrostatic bulk modulus is a single crystal's, in the limit of zero pressure. The minimum conductivity is Cahill's estimate of what vibrations alone would carry in the same solid fully disordered, at high temperature, and isn't the crystal's.", "An elastically stable crystal can still have unstable vibrations.", "The values leave out spin–orbit coupling.", "The remaining notes are on the crystal's structure and ground state.", "The gap in r²SCAN is typically 20 to 30% too narrow, by our tests."], "structure": {"cell": {"a": 5.567, "b": 5.753, "c": 9.737, "beta": 124.85}, "sites": [["Ca", "4e", 0.2367, 0.051, 0.7501], ["Hf", "2a", 0, 0, 0], ["Zr", "2d", 0.5, 0, 0.5], ["O", "4e", 0.1407, 0.2016, 0.4436], ["O", "4e", 0.2449, 0.6998, 0.444], ["O", "4e", 0.3549, 0.0401, 0.2489]], "relaxed_in": "r²SCAN", "starting_structure": "a calculated one from the Alexandria database"}, "values": {"bulk_modulus_GPa": 167, "shear_modulus_GPa": 97.2, "young_modulus_GPa": 244, "poisson_ratio": 0.26, "elastically_stable": true, "elastic_constants_GPa": {"C11": 275, "C12": 121, "C13": 90.2, "C22": 317, "C23": 91.2, "C33": 305, "C44": 99.3, "C55": 87.7, "C66": 103, "C15": -0.2, "C25": 0.7, "C35": -0.6, "C46": 0.4}, "density_g_per_cm3": 5.79, "hydrostatic_bulk_modulus_GPa": 166, "bulk_modulus_bounds_GPa": [166, 167], "shear_modulus_bounds_GPa": [96.7, 97.7], "universal_anisotropy_index": 0.06, "bulk_over_shear_modulus": 1.71, "young_moduli_along_x_y_z_GPa": [218, 255, 265], "linear_compressibilities_along_x_y_z_per_TPa": [2.19, 1.71, 2.12], "longitudinal_sound_speed_km_per_s": 7.15, "transverse_sound_speed_km_per_s": 4.1, "mean_sound_speed_km_per_s": 4.55, "debye_temperature_K": 580, "minimum_lattice_thermal_conductivity_W_per_m_K": 1.6}, "ground_state": {"method": "r²SCAN", "program": "dft", "energy_above_hull_meV_per_atom": 0, "magnetic_order": "none"}, "run_times": {"this_property": ["r²SCAN relaxation in a fixed cell for the elastic constants, 9 runs (20 atoms, 72 k-points): from 8 s (1 step) to 26 s (5 steps) on 16 vCPUs (AMD EPYC), summing to 2.7 min."]}}